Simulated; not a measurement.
{"formula": "SrCrO3", "space_group": "P4/mbm", "property": "relaxed structure and formation energy", "method": {"name": "r²SCAN+U (U = 1 eV on Cr)", "program": "dft", "known_error": "On oxides and halides with a U in our tests, it missed measured formation enthalpies by 0.03 eV per atom and volumes by 1% on average. Its competing phases and elements may have used any of our builds. Put on one zero, their energies agreed within 0.13 meV per atom in nine of ten, but about one magnetic run in fifty ended in another state."}, "notes": ["A learned potential took the relaxation's first steps, and DFT finished it. No distortion of lower symmetry was looked for, except any that an order of spins or orbitals brings, so the crystal may be unstable against one.", "The hull is built from a list of measured and predicted phases of these elements, in the same method. Most of those were relaxed by a learned potential and then loosely by DFT, which in a few left the potential's cell as it was.", "The energies of the metals with a U, and of O₂, F₂ and Cl₂, each have a shift that is fitted to measured formation enthalpies.", "A label such as O1 counts that element's sites, in the structure's order.", "The formation energy is relative to fcc Sr (ferromagnetic in r²SCAN, unlike the real metal; the moments lower that metal by about 8 meV per Sr atom), Cr's fitted energy and O₂'s fitted energy.", "r²SCAN+U can choose the wrong magnetic order, or give one to a crystal that really has none."], "caution": "Some of these results are doubtful; see the notes after them.", "values": {"formation_energy_eV_per_atom": -2.634, "energy_above_hull_meV_per_atom": 31, "band_gap_eV": 0.52, "density_g_per_cm3": 5.58, "volume_Å3_per_atom": 11.17, "magnetic_order": "antiferromagnetic", "kind_of_order_is_decided_in_this_method": true, "net_moment_μB_per_formula_unit": 0.0, "dimensions_of_bonding": 3, "is_polar": false, "nearest_neighbours_Å": {"Cr–O": 1.87, "Sr–O": 2.69}, "neighbours": {"Sr": "12 O (8 at 2.69 and 4 at 2.72 Å) [SrO₁₂ cuboctahedron]", "Cr": "6 O (2 at 1.87, 2 at 1.89 and 2 at 1.97 Å) [CrO₆ octahedron]", "O1": "2 Cr at 1.89 Å (180° apart) and 4 Sr at 2.72 Å", "O2": "2 Cr at 1.87 and 1.97 Å (180° apart) and 4 Sr at 2.69 Å"}, "shortest_distances_of_other_pairs_Å": {"Sr–Cr": 3.31, "Sr–Sr": 3.77, "Cr–Cr": 3.77}, "lowest_mixture_of_other_formulas": [{"formula": "Sr3Cr2O8", "space_group": "C2", "share_of_atoms": 0.65, "formation_energy_eV_per_atom": -2.668, "structure_is_from": "the Materials Project"}, {"formula": "SrCr2O4", "space_group": "Pmmn", "share_of_atoms": 0.35, "formation_energy_eV_per_atom": -2.66, "structure_is_from": "the Materials Project"}], "energy_above_that_mixture_meV_per_atom": 31}, "structure": {"cell": {"a": 5.439, "c": 3.775}, "sites": [["Sr", "2a", 0, 0, 0], ["Cr", "2c", 0, 0.5, 0.5], ["O", "2d", 0, 0.5, 0], ["O", "4h", 0.2437, 0.7437, 0.5]], "relaxed_in": "r²SCAN+U (U = 1 eV on Cr)", "before_relaxation": {"source": "a calculated one from the Open Quantum Materials Database", "space_group": "Pnma", "cell": {"a": 5.457, "b": 7.664, "c": 5.457}, "sites": [["Sr", "4c", 0.0067, 0.25, 0.4993], ["Cr", "4a", 0, 0, 0], ["O", "4c", 0.4941, 0.25, 0.468], ["O", "8d", 0.2275, 0.5152, 0.2617]]}}, "notes_on_the_results": {"notes": ["The crystal's structure is within 0.1 Å of space group Pm-3m.", "The crystal's relaxation began in space group Pnma with 20 atoms in the primitive cell, and ended within 0.03 Å of the higher symmetry of space group P4/mbm.", "Through its 12 O, Sr shares faces with 6 Sr and 8 Cr, and corners with 12 Sr. Through its 6 O, Cr shares faces with 8 Sr, and corners with 6 Cr (Cr–O–Cr 180°).", "Another structure of this formula, one built by analogy with a form of SrMoO₃, in space group P4/mmm, is level with the crystal, and has nearly the same volume.", "Occupations of the d shells' natural orbitals, out of 1 for each spin, with U = 1 eV on Cr: Cr, majority 0.98, 0.95, 0.41, 0.40, 0.34 and minority 0.33, 0.29, 0.24, 0.19, 0.18.", "The electrons with a U may settle in several states, and this is the lowest that a search found in this cell.", "Whether the band gap is direct is left open, since the calculated cell, of 20 atoms, is nearly 2 copies of a smaller one, whose bands it folds together.", "In our tests on oxides of tetravalent or pentavalent Cr, so narrow a gap in r²SCAN with a U was typically a quarter of HSE06's. So it may be several times too narrow, though the only one that we could set against measurement was too wide."]}, "run_times": {"relaxation_and_ground_state": ["The learned potential PET-OMat, first guess at the structure, which DFT may not use (20 atoms): 9 s on 4 vCPUs (AMD EPYC).", "r²SCAN+U single point, 8 runs (20 atoms): from 19 s (24 k-points, spin-polarised, light settings) to 36 s (36 k-points, spin-polarised) on 4 vCPUs (Intel Xeon), summing to 3.9 min.", "r²SCAN+U single point, 26 runs (spin-polarised): from 7 s (20 atoms, 96 k-points, light settings) to 67 s (40 atoms, 54 k-points, light settings) on 16 vCPUs, summing to 12 min.", "r²SCAN+U search for the lowest filling of the orbitals, 2 runs (20 atoms, 18 k-points, spin-polarised, light settings): 35 s to 11 min each on 4 vCPUs (Intel Xeon).", "r²SCAN+U relaxation, 5 runs (20 atoms, spin-polarised): from 24 s (200 k-points, 2 steps) to 59 s (200 k-points, 5 steps) on 16 vCPUs, summing to 3.2 min.", "r²SCAN+U single point with band energies, 2 runs (20 atoms, 200 k-points, spin-polarised): 24 s (bands at 49 k-points) and 35 s (bands at 182 k-points) on 16 vCPUs (AMD EPYC).", "Together these used 5.5 vCPU-hours."]}}